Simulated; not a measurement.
{"formula": "MgZnSe2", "space_group": "Pmn2_1", "property": "point defect", "of": {"defect": "Zn on Se's site", "site": ["Se", "2a", 0, 0.4262, 0.129]}, "method": {"name": "HSE06 supercell at one k-point, with the atoms held where r²SCAN+rVV10 left them after a search in PBEsol, and corrected for its size", "program": "VASP 6.6.1, with our DFT code for the band gap and the permittivities, and pydefect 0.10.1 for the correction", "known_error": "This sort of defect wasn't checked systematically, but donors' levels deeper than 0.1 eV were 0.3 eV from measured ones on average, and anion vacancies' 0.5 eV."}, "notes": ["Charges from +2 to −4 were calculated, in a supercell of 48 atoms whose images lie 9.8 Å apart. There, at one mean-value k-point, away from Γ, VASP relaxed 24 defect structures with PBEsol, and then, with r²SCAN+rVV10, the best at each charge that the defect held. A relaxation stops, often at its first step in the second functional, once it is predicted to gain under 4 meV more in the first or 8 meV in the second, and that gain is counted. One that runs out of steps may have up to 50 meV left. The size correction (after Kumagai and Oba) uses a static permittivity of 7.6 to 8.2 by axis. Of two sites it is on the one that is lowest at a charge of −4, by 1.38 eV in PBEsol. Its other charges were started only there, and on another site its levels may differ.", "Only the nearest neighbours are listed, so longer bonds may be left out.", "The remaining notes are on the crystal's structure and ground state.", "The gap in r²SCAN+rVV10 is typically 20 to 30% too narrow, by our tests."], "caution": "Some of these results are doubtful; see the notes after them.", "structure": {"cell": {"a": 4.079, "b": 7.131, "c": 6.657}, "sites": [["Mg", "2a", 0, 0.0864, 0], ["Zn", "2a", 0, 0.4209, 0.499], ["Se", "2a", 0, 0.0958, 0.6168], ["Se", "2a", 0, 0.4262, 0.129]], "relaxed_in": "r²SCAN+rVV10", "starting_structure": "a calculated one from the Alexandria database"}, "values": {"host_band_gap_eV": 3.01, "stable_charges": [2, 1, 0, -1], "transition_levels": [{"charges": "+2/+1", "above_valence_band_eV": 1.58, "below_conduction_band_eV": 1.43}, {"charges": "+1/0", "above_valence_band_eV": 1.97, "below_conduction_band_eV": 1.04}, {"charges": "0/-1", "above_valence_band_eV": 2.57, "below_conduction_band_eV": 0.44}]}, "ground_state": {"method": "r²SCAN+rVV10", "program": "our DFT code", "energy_above_hull_meV_per_atom": 27, "magnetic_order": "none"}, "notes_on_the_results": {"notes": ["VASP then ran HSE06 on five of the defect's structures and on the perfect cell, with the atoms held. Those are the states that were stable in r²SCAN or might become so, and the hybrid hasn't tested any other charge. The valence-band top is the perfect cell's highest level, moved by r²SCAN's step from its k-point to the true top, and the gap of 3.0 eV is HSE06's by our DFT code.", "As the Fermi level rises through the gap, the defect's charge goes from +2 to +1, then 0, then −1. (+2/+1) lies 1.58 eV above the valence-band top and 1.43 eV below the conduction-band bottom. (+1/0) lies 1.97 eV above the valence-band top and 1.04 eV below the conduction-band bottom. (0/−1) lies 2.57 eV above the valence-band top and 0.44 eV below the conduction-band bottom.", "Counting from the valence-band top, the study from r²SCAN+rVV10's energies, in the same gap, has (+2/+1) at 1.41 eV; (+1/0) at 1.84 eV; (0/−1) at 2.42 eV.", "At a charge of −1, with one unpaired electron and 66% of the atoms' spin on three Zn, it has 3 Zn at 2.37 to 2.41 Å and 1 Mg at 2.73 Å, where Se had 3 Zn at 2.47 Å and 1 Mg at 2.57 Å, and lies 0.4 Å off the site, and one Zn atom has moved 0.9 Å off its site. At a charge of 0, it has 3 Zn at 2.38 to 2.72 Å and 1 Mg at 2.82 Å, where Se had 3 Zn at 2.47 Å and 1 Mg at 2.57 Å, and lies 0.5 Å off the site, and one Zn atom has moved 0.7 Å off its site. At a charge of +1, with one unpaired electron and 65% of the atoms' spin on three Zn, it has 3 Zn at 2.47 to 2.97 Å and 1 Mg at 3.03 Å, where Se had 3 Zn at 2.47 Å and 1 Mg at 2.57 Å, and lies 0.5 Å off the site. At a charge of +2, it has 3 Zn at 2.76 Å and 2 Se at 3.15 Å, where Se had 3 Zn at 2.47 Å and 1 Mg at 2.57 Å (of which 1 Mg is now 3.67 Å away), and lies 0.9 Å off the site.", "HSE06 often makes so wide a gap too narrow, by a few tenths of an eV or, in the widest, by over 2 eV, so levels may lie further from one edge or both than is given, and one just inside the true gap may be missed.", "Another form of this crystal is 3 meV per atom lower, so this one may be unstable to a distortion that this supercell can't hold."]}, "run_times": {"this_property": ["Our DFT code, r²SCAN single point, 2 runs (8 atoms): 9 s (54 k-points) and 15 s (192 k-points) on 4 vCPUs (AMD EPYC).", "Our DFT code, r²SCAN single point with band energies, 3 runs (8 atoms): from 8 s (54 k-points, bands at 4 k-points) to 15 s (108 k-points, bands at 4 k-points) on 4 vCPUs (AMD EPYC), summing to 37 s.", "Our DFT code, HSE06 single point (8 atoms, 54 k-points): 28 s on 16 vCPUs (AMD EPYC).", "Our DFT code, r²SCAN DFPT Γ-point phonons, permittivity and Born charges with their ground state (8 atoms, 90 k-points, further k-points of its own for the field's response): 63 s on 16 vCPUs (AMD EPYC).", "pydefect, finite-size charge corrections, 31 runs: 2 to 3 s each on 4 vCPUs (AMD EPYC), summing to 64 s.", "Its runs, timed or not, include those on the perfect crystal, and the semilocal search for the defect's structures."]}}